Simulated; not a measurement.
{"formula": "CsTlGeI4", "space_group": "I4mm", "property": "relaxed structure and formation energy", "method": {"name": "r²SCAN+rVV10", "program": "our DFT code"}, "notes": ["A learned potential took the relaxation's first steps, and DFT finished it. No distortion of lower symmetry was looked for, except any that an order of spins or orbitals brings, so the crystal may be unstable against one.", "The values with spin–orbit coupling rest on a further run, with no atom moved. All the others leave it out. In our tests on six compounds, our DFT code and VASP differed by 0.01 eV per atom on average in the coupling's effect on the formation energy.", "The hull is built from a list of measured and predicted phases of these elements, in the same method. Most of those were relaxed by a learned potential and then loosely by DFT, which in a few left the potential's cell as it was.", "Without spin–orbit coupling, which lowers free atoms of Tl, Pb, Bi and Po, the cohesive energy is too high.", "A label such as I1 counts that element's sites, in the structure's order.", "The formation energy is relative to bcc Cs, hcp Tl, diamond Ge and solid I₂.", "Our list of phases has no other structure of this formula, so none was compared.", "Without spin–orbit coupling, the gap in r²SCAN+rVV10 of a halide of Tl or Pb is typically about 10% too narrow.", "With spin–orbit coupling a gap in r²SCAN+rVV10 is usually too narrow, so it needn't be nearer the real one than the gap without."], "values": {"formation_energy_eV_per_atom": -0.815, "energy_above_hull_meV_per_atom": 58, "cohesive_energy_eV_per_atom": 2.67, "band_gap_eV": 0.93, "gap_is_direct": true, "least_direct_gap_eV": 0.93, "density_g_per_cm3": 5.01, "volume_Å3_per_atom": 43.4, "magnetic_order": "none", "formation_energy_with_spin_orbit_eV_per_atom": -0.779, "band_gap_with_spin_orbit_eV": 0.82, "least_direct_gap_with_spin_orbit_eV": 0.82, "dimensions_of_bonding": 3, "is_polar": true, "nearest_neighbours_Å": {"Ge–I": 2.81, "Tl–I": 3.37, "Cs–I": 3.64}, "neighbours": {"Cs": "9 I (1 at 3.64, 4 at 3.90 and 4 at 4.14 Å)", "Tl": "5 I (1 at 3.37 and 4 at 3.79 Å) [4 more I at 4.10 Å]", "Ge": "6 I (1 at 2.81, 4 at 2.89 and 1 at 3.32 Å)", "I1": "1 Ge at 3.32 Å, 1 Tl at 3.37 Å (Ge–I–Tl 180°) and 4 Cs at 4.14 Å", "I2": "1 Ge at 2.81 Å and 1 Cs at 3.64 Å", "I3": "2 Ge at 2.89 Å (178° apart), 2 Tl at 3.79 Å and 2 Cs at 3.90 Å"}, "lowest_mixture_of_other_formulas": [{"formula": "CsGeI3", "space_group": "R3m", "share_of_atoms": 0.714, "formation_energy_eV_per_atom": -0.933, "structure_is_from": "the Materials Project"}, {"formula": "TlI", "space_group": "Cmcm", "share_of_atoms": 0.286, "formation_energy_eV_per_atom": -0.724, "structure_is_from": "the Materials Project"}], "energy_above_that_mixture_meV_per_atom": 58}, "structure": {"cell": {"a": 5.776, "c": 18.214}, "sites": [["Cs", "2a", 0, 0, 0], ["Tl", "2a", 0, 0, 0.2788], ["Ge", "2a", 0, 0, 0.6461], ["I", "2a", 0, 0, 0.4639], ["I", "2a", 0, 0, 0.8004], ["I", "4b", 0, 0.5, 0.1437]], "relaxed_in": "r²SCAN+rVV10", "before_relaxation": {"source": "a calculated one from the Alexandria database", "space_group": "I4mm", "cell": {"a": 5.927, "c": 18.479}, "sites": [["Cs", "2a", 0, 0, 0], ["Tl", "2a", 0, 0, 0.2809], ["Ge", "2a", 0, 0, 0.6444], ["I", "2a", 0, 0, 0.4653], ["I", "2a", 0, 0, 0.7985], ["I", "4b", 0, 0.5, 0.1447]]}}, "notes_on_the_results": {"notes": ["Through its 5 I, Tl shares edges with 4 Ge, and corners with 4 Tl (Tl–I–Tl 99°) and 1 Ge. Through its 6 I, Ge shares edges with 4 Tl, and corners with 1 Tl and 4 Ge (Ge–I–Ge 178°). That count leaves out Cs.", "No moments survive from a start with parallel spins.", "The band gap is direct, at the zone-boundary point k = (0.5, 0.5, 0). The valence bands are as high at the zone-boundary point k = (0.5, 0.5, 0.5), to within 0.01 eV. Here k is in the reciprocal axes of the conventional cell."], "on_the_method": {"known_error": "On compounds with a large volume per atom in our tests, it missed measured formation enthalpies by 0.06 eV per atom and volumes by 1.7% on average. Its competing phases and elements may have used any of our builds. Put on one zero, their energies agreed within 0.13 meV per atom in nine of ten, but about one magnetic run in fifty ended in another state."}}, "run_times": {"relaxation_and_ground_state": ["The learned potential PET-MAD, first guess at the structure, which DFT may not use (7 atoms): 14 s on 4 vCPUs (AMD EPYC).", "Our DFT code, r²SCAN+rVV10 single point, 2 runs (7 atoms, 32 k-points): 11 s and 22 s (spin-polarised) on 4 vCPUs (Intel Xeon).", "Our DFT code, r²SCAN+rVV10 relaxation (7 atoms, 32 k-points, 8 steps): 32 s on 4 vCPUs (Intel Xeon).", "Our DFT code, r²SCAN+rVV10 relaxation (7 atoms, 147 k-points, 7 steps): 26 s on 16 vCPUs (Intel Xeon).", "Our DFT code, r²SCAN+rVV10 single point with band energies, 2 runs (7 atoms, 32 k-points): 18 s (bands at 18 k-points) and 23 s (bands at 40 k-points) on 4 vCPUs (Intel Xeon).", "Our DFT code, r²SCAN+rVV10+SOC single point with band energies, 2 runs (7 atoms, 32 k-points): 16 s (bands at 11 k-points) and 24 s (with a search for the band edges over many further k-points) on 16 vCPUs (Intel Xeon).", "Together these used 26 vCPU-minutes."]}}